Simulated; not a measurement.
{"formula": "Ta3Ge", "space_group": "P4_2/n", "property": "a calculation that gave no result", "of": {"calculation": "a search for hops in a learned potential", "settings": {"ion": "Ta", "by": "vacancy"}}, "method": {"name": "a search for hops in a learned potential, for the crystal as relaxed in r²SCAN", "program": "UPET 0.3.1, and the DFT code"}, "caution": "The crystal's structure or ground state is in some doubt; see the notes after the results.", "structure": {"origin_choice": 2, "cell": {"a": 10.254, "c": 5.249}, "sites": [["Ta", "8g", 0.0375, 0.562, 0.2349], ["Ta", "8g", 0.1007, 0.2323, 0.03], ["Ta", "8g", 0.151, 0.6647, 0.7169], ["Ge", "8g", 0.0463, 0.2213, 0.5336]], "relaxed_in": "r²SCAN", "starting_structure": "a calculated one from the Materials Project"}, "ground_state": {"method": "r²SCAN", "program": "dft", "energy_above_hull_meV_per_atom": 0, "magnetic_order": "none"}, "notes_on_the_results": {"notes": ["No barrier is given for Ta by vacancies in all three directions, since the lowest path that was found between Ta's own sites needs a hop of 3.18 Å, while Ge's lie 2.60 Å from them, so that a cycle of jumps through those, which isn't tried, may be lower. So DFT had no sound path to calculate. The search ran in the learned potential PET-MAD, in a supercell of 64 atoms that repeats every 10.5 Å, with the crystal's lattice held. The vacancy and its saddles were then relaxed again in a cell of 256 atoms (17.9 Å), whose energies are given. The vacancy is lowest at Ta2. It is 0.79 eV higher at Ta1 and 1.18 eV higher at Ta3. Energies are counted from the vacancy's lowest form. The vacancy's lowest hops are one from Ta3 to Ta3, of 2.68 Å in the ab plane, with its saddle at 1.58 eV; one from Ta2 to Ta1, of 2.88 Å, at 2.07 eV; one from Ta2 to Ta1, of 2.90 Å, at 2.26 eV; one from Ta2 to Ta3, of 3.09 Å, at 2.67 eV; one from Ta1 to Ta3, of 2.98 Å, at 2.83 eV. Of 20 candidate hops, 16 were followed to a saddle. The search dropped 4 of the 20 beforehand, for lying over about 5 eV halfway or for sliding to another resting place. As the potential relaxes them, without DFT, the hops that it followed to a saddle cross the crystal in all three directions at 3.15 eV, which fails a check and may be far off. That figure doesn't count as a value. Every barrier, place, length and energy here, but the perfect crystal's, comes from structures that the learned potential relaxed and DFT didn't. In the supercell the potential has 2.24 eV for the saddle that limits its own easiest path, and on the same structures, with no atom moved, a second potential, PET-OMat, has 2.21 eV.", "The remaining notes are on the crystal's structure and ground state.", "Only estimates put some other structures of this formula higher, so one may still be lower. They rest partly on a stored DFT result in the DFT code's r²SCAN+rVV10, shifted by a fit to the scale of the DFT code's r²SCAN, and partly on a structure that a learned potential relaxed, and DFT didn't."]}, "run_times": {"this_calculation": ["The learned potential PET-MAD, relaxations and nudged elastic bands for a vacancy's hops, then single points of the smaller cell in PET-OMat (63 atoms, at least 16 paths, minima and saddles relaxed again with 255 atoms): 5.8 min on 16 vCPUs (Intel Xeon)."]}}